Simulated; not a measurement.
{"formula": "Rb2LiVS4", "space_group": "Fddd", "property": "effective masses", "method": {"name": "r²SCAN+rVV10 without spin–orbit coupling or phonons, as the bare bands' conductivity masses, averaged over each edge's carriers at 300 K", "program": "The DFT code and BoltzTraP2 26.3.1", "known_error": "In our tests against HSE06 with spin–orbit coupling, r²SCAN's mean masses were 8% off for the electrons of 12 semiconductors and 13% off for the holes of nine, which were mostly too light."}, "notes": ["A carrier's mass is the harmonic mean over directions.", "The distance to the next band is the least at one k-point, among the states within 0.1 eV of the edge.", "Values are capped at 50 mₑ. A heavier mass is only rough, and the interpolation's noise can make it far too light.", "The remaining notes are on the crystal's structure and ground state.", "The gap in r²SCAN+rVV10 is typically 20 to 30% too narrow, by our tests."], "structure": {"origin_choice": 2, "cell": {"a": 5.786, "b": 13.011, "c": 23.057}, "sites": [["Rb", "16g", 0.125, 0.125, 0.4463], ["Li", "8a", 0.125, 0.125, 0.125], ["V", "8b", 0.125, 0.125, 0.625], ["S", "32h", 0.0923, 0.28, 0.9283]], "relaxed_in": "r²SCAN+rVV10", "starting_structure": "a measured one from the Crystallography Open Database"}, "values": {"electron_mass_mₑ": 1.8, "electron_masses_by_direction_mₑ": {"along a": 1.1, "along c": 2.2, "along b": 3.3}, "electron_density_of_states_mass_mₑ": 1.9, "effective_density_of_conduction_states_at_300_K_per_cm3": 6.4e+19, "conduction_bottom_at": "Γ", "distance_to_the_next_conduction_band_eV": 0.05, "hole_mass_mₑ": 2.1, "hole_masses_by_direction_mₑ": {"along a": 1.2, "along b": 1.6, "along c": "over 50"}, "hole_density_of_states_mass_mₑ": 3.6, "effective_density_of_valence_states_at_300_K_per_cm3": 1.7e+20, "valence_top_at": "Γ", "distance_to_the_next_valence_band_eV": 0.0}, "ground_state": {"method": "r²SCAN+rVV10", "program": "dft", "energy_above_hull_meV_per_atom": 0, "magnetic_order": "none"}, "notes_on_the_results": {"notes": ["Holes, whose edge lies at Γ: 1.24 mₑ along a, 1.64 along b and 100 along c, with a harmonic mean of 2.10. Their density-of-states mass, with all bands and valleys, is 3.58 mₑ. At the edge's own wavevector, the next band lies 0.02 eV lower. Among the states within 0.1 eV of the edge, that vertical distance falls to zero."]}, "run_times": {"this_property": ["r²SCAN+rVV10 single point with band energies, 5 runs (16 atoms, 20 k-points): from 7 s (bands at 42 k-points) to 22 s (bands at 320 k-points) on 16 vCPUs (AMD EPYC), summing to 80 s.", "BoltzTraP2, band interpolation and Boltzmann transport (16 atoms, 9 bands, 353 irreducible k-points): 4 s on 4 vCPUs (AMD EPYC).", "Together these used 22 vCPU-minutes."]}}